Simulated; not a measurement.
{"what": "One H atom of 5 eV hits bare Ru(0001), along the normal, as an ion from a plasma would", "aimed_at": "a point 0.1 Å from the highest Ru atom", "series": "Other records change one of the energy, the projectile, the angle, the aim and the surface.", "method": "Born–Oppenheimer dynamics on r²SCAN forces from plane-wave PAW DFT in VASP, at a cutoff of 400 eV, with the PAW files Ru_sv_GW and H_GW, the Γ point, Gaussian smearing of 0.2 eV and no dipole correction. Our script moved the atoms by velocity Verlet, with a varying time step. The slab was relaxed in r²SCAN, to forces of 0.02 eV/Å, and starts at rest, with no thermal or zero-point motion. The H arrives as a neutral atom with 5 eV far from the surface, and stands for an ion that has been neutralised on its way in. It starts 1.1 Å beyond a bond's length, without spin, which the metal would soon quench, and at the speed that gives the total energy of the spin-polarised atom far away. The atoms at the slab's back are on weak springs, with friction and a mass of at least 16 daltons, so that they take up the shock as a deep solid would. Atoms over 5.3 Å to the side of the first contact have a weaker friction, which takes up what would have spread sideways, unless the projectile has touched them or they're off their sites. Spin-polarised states are tried as atoms come loose, but only for H and for those with two or more unpaired electrons when free, and not always for fast ones, which can be taken out from 1 Å beyond a bond's length. If a trial's state is lower, and the atom or group that gains the moment is loose, that gets the difference back as motion, having been pulled back by too high a state. Otherwise the difference is lost. Whatever comes clear of the slab is taken out of the cell, and its energy is corrected for the rest of its way by calculating it and the slab apart. The run ends 60 fs after the last atom had 1 eV or was on its way out, or at a limit of time or steps. It goes on for up to 510 fs after the hardest collision while a halogen, or a projectile heavier than He, is driven in and most of the energy is potential, since it may then rebound. If a bond has changed, an atom other than H is over 2 Å from its place, or the slab has gained or lost an atom, it's then relaxed with its back held, which is a sudden quench.", "surface": "The slab was cut from the bulk crystal, with 5 atomic layers. The lowest 2 are held at the bulk's places. For this impact it was repeated sideways, to 2.33 times the area. The cell is Ru₁₄₀, over 176 Å², and 8.4 Å thick. Here only 28 atoms count as its back, and the rest are free.", "known_errors": "This is one trajectory, and no yield or mean. The first collision changes smoothly with the aim and the energy, but what leaves and what damage stays can change wholly with a shift of a few tenths of an Å, as a real surface's vibrations would bring. The surface is undamaged, where one under a plasma is soon disordered. The electrons stay in their ground state, so an ion's neutralisation energy and any heating of the electrons are left out. For H on a metal the loss to the electrons may well be larger than the loss to the atoms that is calculated here: in simulations with electronic friction, H of 2.76 eV on W(110) gave the atoms only 3 to 16% of its mean loss (Martin-Barrios et al., Phys. Chem. Chem. Phys. 24, 20813 (2022)). The usual cells' sizes and frictions were tested with the learned potential NEP89 and a ZBL repulsion, on 780 impacts of Ar at 25 to 75 eV on 13 surfaces, against cells of about 800 to 1,500 atoms, which for the amorphous ones were wider but no deeper. The projectile's fate was the same in 97%, and the energy that it kept differed by a mean 0.4% of the impact's. Where either cell lost an atom off its top, both lost as many in about 70%. The counts of broken bonds differed by 28% of their mean. This sort of impact hasn't been checked against measurements.", "doubts": ["Some of these results are doubtful; see the notes after them."], "depths": "Depths count down from the host's top, which is the highest atom of its own elements in the slab at rest, outside any loose molecule, and are negative above that. Bonds are judged by distance.", "first_atoms_near_the_line_of_flight_in_r²SCAN": [{"atom": "Ru", "depth_Å": 0.0, "off_the_line_by_Å": 0.1, "bonded_to": "9 Ru", "its_shortest_bond_Å": 2.57, "Bader_charge_e": -0.06}, {"atom": "Ru", "depth_Å": 2.05, "off_the_line_by_Å": 1.48, "bonded_to": "12 Ru", "its_shortest_bond_Å": 2.57, "Bader_charge_e": 0.07}, {"atom": "Ru", "depth_Å": 2.05, "off_the_line_by_Å": 1.54, "bonded_to": "12 Ru", "its_shortest_bond_Å": 2.57, "Bader_charge_e": 0.07}, {"atom": "Ru", "depth_Å": 2.05, "off_the_line_by_Å": 1.65, "bonded_to": "12 Ru", "its_shortest_bond_Å": 2.57, "Bader_charge_e": 0.07}], "outcome_in_r²SCAN": "The H is reflected, and keeps 4.79 eV (95.7% of its energy). Nothing else leaves within 74 fs. No bond is left broken or new.", "the_trajectory_in_r²SCAN": {"fs": 74, "steps": 61, "the_projectile's_greatest_depth_Å": -1.01, "its_closest_approaches_Å": {"Ru": 1.01}, "what_came_clear": [{"what": "H", "through": "the top", "clear_after_fs": 11, "kinetic_energy_far_away_eV": 4.79, "degrees_from_the_normal": 13, "turned_by_degrees": 167, "cost_of_the_rest_of_its_way_when_taken_out_eV": 0.47}], "greatest_kinetic_energy_of_one_of_the_slab's_atoms_eV": {"Ru": {"in_the_trajectory": 0.23, "from_a_head-on_collision_of_two_free_atoms": 0.2}}, "where_the_energy_is_at_the_end_eV": {"the_motion_of_all_that_left": 4.79, "the_motion_of_all_that_stayed": 0.09, "potential_energy": 0.09, "taken_up_by_friction": 0.0, "lost_by_the_total's_error": 0.02}, "some_steps": {"columns": ["fs", "the projectile's depth, Å", "its kinetic energy, eV", "its nearest atom, Å", "the slab's kinetic energy, eV", "the potential energy, eV"], "rows": [[0.3, -2.81, 5.38, "Ru 2.81", 0.0, -0.38], [2.2, -2.17, 6.65, "Ru 2.18", 0.0, -1.66], [3.9, -1.54, 7.5, "Ru 1.54", 0.0, -2.52], [5.8, -1.01, 0.11, "Ru 1.01", 0.04, 4.93], [6.7, -1.11, 3.39, "Ru 1.12", 0.16, 1.43], [8.5, -1.75, 7.23, "Ru 1.79", 0.23, -2.46], [10.3, -2.36, 5.92, "Ru 2.43", 0.2, -1.13], [55.9, null, null, null, 0.06, 0.13]]}}, "the_hardest_collision": {"about": "The step with the greatest force on the projectile, before anything had left. Its potential energy counts from the slab at rest and the projectile far away, and is a single point in each method on r²SCAN's structures. ", "fs": 5.8, "depth_Å": -1.01, "nearest_atom": "Ru", "distance_Å": 1.01, "r²SCAN_force_eV_per_Å": 40.2, "the_projectile's_kinetic_energy_eV": 0.11, "potential_energy_eV": {"r²SCAN": 4.93, "r²SCAN+rVV10": 4.91, "PBEsol": 4.92, "RPBE": 5.27}, "the_methods'_spread": "0.36 eV, which is 7% of the impact's energy", "potential_energy_in_tests_eV": {"r²SCAN with more k-points": 4.98}}, "starting_structure": {"about": "36 atoms at and beneath the first contact, relaxed in r²SCAN. All places are in Cartesian Å, with x and y from the aim, and z from the host's top. The line of flight crosses x = y = 0 at z = 0.00.", "cell": [[9.343, -10.788, 0.0], [14.014, 2.697, 0.0], [0.0, 0.0, 22.4]], "atoms": ["Ru -0.09 -0.03 0.00", "Ru 2.24 1.31 0.00", "Ru 2.24 -1.38 0.00", "Ru -0.09 2.66 0.00", "Ru -0.09 -2.73 0.00", "Ru -2.43 1.31 0.00", "Ru -2.43 -1.38 0.00", "Ru 4.58 -0.03 0.00", "Ru 2.24 4.01 0.00", "Ru 2.24 -4.08 0.00", "Ru -2.43 4.01 0.00", "Ru -2.43 -4.08 0.00", "Ru -4.77 -0.03 0.00", "Ru 4.58 2.66 0.00", "Ru 4.58 -2.73 0.00", "Ru -0.09 5.36 0.00", "Ru -0.09 -5.43 0.00", "Ru 0.68 1.31 -2.05", "Ru 0.68 -1.38 -2.05", "Ru -1.65 -0.03 -2.05", "Ru 3.02 -0.03 -2.05", "Ru -1.65 2.66 -2.05", "Ru -1.65 -2.73 -2.05", "Ru 3.02 2.66 -2.05", "Ru 0.68 4.01 -2.05", "Ru 3.02 -2.73 -2.05", "Ru 0.68 -4.08 -2.05", "Ru -3.99 1.31 -2.05", "Ru -3.99 -1.38 -2.05", "Ru -0.09 -0.03 -4.20", "Ru 2.24 1.31 -4.20", "Ru 2.24 -1.38 -4.20", "Ru -0.09 2.66 -4.20", "Ru -0.09 -2.73 -4.20", "Ru -2.43 1.31 -4.20", "Ru -2.43 -1.38 -4.20"]}, "notes_on_the_results": {"doubts": ["The total energy's final error, of 0.02 eV (under 1% of the impact's energy), is over a tenth of the little that the projectile lost."]}, "run_times": ["a relaxation in VASP, with no result: 5,925 s on 32 vCPUs (AMD EPYC).", "r²SCAN relaxation in VASP (140 atoms): 9,055 s on 32 vCPUs (Intel Xeon).", "single points of a free atom or molecule in VASP, in several spin states (r²SCAN) (1 atoms): 30 s on 16 vCPUs (AMD EPYC).", "a leg of a r²SCAN trajectory in VASP, 2 runs (141 atoms): 3,065 to 12,146 s each on 32 vCPUs (AMD EPYC).", "single points in VASP (r²SCAN, r²SCAN+rVV10, PBEsol, RPBE), 2 runs (140 to 141 atoms): 2,653 to 3,000 s each on 32 vCPUs (AMD EPYC).", "single points of a free atom or molecule in VASP, in several spin states (r²SCAN, r²SCAN+rVV10, PBEsol, RPBE) (1 atoms): 65 s on 16 vCPUs (AMD EPYC).", "r²SCAN single point in VASP, with Bader's charges by critic2 (140 atoms): 2,023 s on 32 vCPUs (AMD EPYC).", "single point in VASP (r²SCAN), 2 runs (140 to 141 atoms): 4,396 to 4,852 s each on 32 vCPUs (AMD EPYC)."]}